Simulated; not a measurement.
{"formula": "C16H17NO6", "space_group": "P-1", "property": "Bader charges", "method": {"name": "r²SCAN+rVV10, with Bader's analysis of the density", "program": "our DFT code", "known_error": "In our tests on over 100 crystals, our DFT code's and VASP's mean charges of an element differed by 0.01 e in the median, and by about 0.3 e at most, in perchlorates, where our DFT code's match a calculation with all the electrons."}, "notes": ["Sites are numbered by element in the order of the structure's list, and are given only where an element's atoms differ by 0.05 e or more.", "A Bader charge is not an oxidation state: in a salt it's usually smaller, and in an alloy it also counts how the atoms share the space.", "Our own script averages the atoms' charges, and gives any maximum of the density on a bond between two like atoms of a non-metal or metalloid to those atoms."], "caution": "The crystal's structure or ground state is in some doubt; see the notes after the results.", "values": {"mean_charges_e": {"C": 0.26, "H": 0.07, "O": -0.94, "N": 0.38}, "charges_of_unlike_sites_e": {"C1": -0.06, "C2": 1.05, "C3": 0.02, "C4": 0.01, "C5": 0.22, "C6": 0.49, "C7": 0.42, "C8": -0.09, "C9": -0.02, "C10": 0.01, "C11": 1.66, "C12": 0.49, "C13": 0.0, "C14": -0.06, "C15": -0.01, "C16": 0.01, "H1": 0.07, "H2": 0.08, "H3": 0.13, "H4": 0.12, "H5": 0.04, "H6": 0.08, "H7": 0.07, "H8": 0.05, "H9": 0.06, "H10": 0.04, "H11": 0.11, "H12": 0.04, "H13": 0.02, "H14": 0.02, "H15": 0.1, "H16": 0.09, "H17": 0.03, "O1": -1.21, "O2": -0.49, "O3": -0.48, "O4": -1.16, "O5": -1.09, "O6": -1.22}, "mean_basin_volumes_Å3": {"C": 9.2, "H": 6.5, "O": 16.1, "N": 6.4}}, "structure": {"cell": {"a": 7.154, "b": 10.274, "c": 11.607, "alpha": 115.68, "beta": 102.22, "gamma": 96.58}, "sites": [["C", "2i", 0.0406, 0.2147, 0.2731], ["C", "2i", 0.104, 0.0725, 0.2046], ["C", "2i", 0.1291, 0.3535, 0.8666], ["C", "2i", 0.1691, 0.3873, 0.9998], ["C", "2i", 0.2019, 0.4619, 0.8362], ["C", "2i", 0.2337, 0.3245, 0.369], ["C", "2i", 0.2513, 0.482, 0.3932], ["C", "2i", 0.2657, 1.0049, 0.6111], ["C", "2i", 0.2837, 0.5263, 0.0992], ["C", "2i", 0.317, 0.601, 0.9332], ["C", "2i", 0.3356, 0.5626, 0.2424], ["C", "2i", 0.3286, 0.1097, 0.2446], ["C", "2i", 0.3596, 0.6322, 0.0657], ["C", "2i", 0.3774, 0.9084, 0.6039], ["C", "2i", 0.4039, 0.0486, 0.1238], ["C", "2i", 0.4033, 0.0528, 0.3455], ["H", "2i", -0.0231, 0.2454, 0.1965], ["H", "2i", 0.0715, 0.7994, 0.6799], ["H", "2i", 0.0428, 0.2456, 0.7881], ["H", "2i", 0.1132, 0.3042, 0.0253], ["H", "2i", 0.1069, 0.9677, 0.5714], ["H", "2i", 0.1459, 0.5307, 0.4441], ["H", "2i", 0.2602, 0.3266, 0.4665], ["H", "2i", 0.3082, 0.7909, 0.5583], ["H", "2i", 0.3283, 0.1229, 0.6531], ["H", "2i", 0.3449, 0.0903, 0.0552], ["H", "2i", 0.3729, 0.6804, 0.9035], ["H", "2i", 0.3434, 0.1038, 0.4299], ["H", "2i", 0.3444, 0.9327, 0.2984], ["H", "2i", 0.3558, 0.9276, 0.0713], ["H", "2i", 0.3987, 0.5504, 0.4524], ["H", "2i", 0.4525, 0.7381, 0.144], ["H", "2i", 0.4357, 0.9206, 0.8455], ["O", "2i", -0.0008, 0.9497, 0.1308], ["O", "2i", 0.0588, 0.3055, 0.6105], ["O", "2i", 0.2082, 0.531, 0.6726], ["O", "2i", 0.2048, 0.4795, 0.2649], ["O", "2i", 0.3823, 0.2685, 0.308], ["O", "2i", 0.4795, 0.6558, 0.3269], ["N", "2i", 0.1539, 0.4301, 0.6965]], "relaxed_in": "r²SCAN+rVV10", "starting_structure": "a measured one from the Crystallography Open Database"}, "ground_state": {"method": "r²SCAN+rVV10", "program": "our DFT code", "energy_above_hull_meV_per_atom": 303, "magnetic_order": "none"}, "notes_on_the_results": {"notes": ["The remaining notes are on the crystal's structure and ground state.", "Its volume ends 9% smaller than in the measured structure from which it began. The calculation leaves out thermal and zero-point expansion.", "In our tests on crystals of molecules, so narrow a gap in r²SCAN+rVV10 was typically 25 to 40% narrower than HSE06's, which may itself be too narrow."]}, "run_times": {"this_property": ["Our DFT code, r²SCAN+rVV10 single point with Bader charges (80 atoms, 60 k-points): 66 s on 16 vCPUs (Intel Xeon)."]}}